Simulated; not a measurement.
{"formula": "SrTiGeO5", "space_group": "P2_1/c", "property": "vacancy", "of": {"defect": "O vacancy", "site": ["O", "4e", 0.0546, 0.1842, 0.5843], "charge": 0}, "method": {"name": "r²SCAN supercell, relaxed in a fixed cell", "program": "dft", "known_error": "In 25 pure metals the vacancy's energy was 0.3 eV from the measured one on average and up to 1.1 eV off, and O's in twelve oxides 0.8 eV and up to 1.9; no alloy or metallic compound was checked, and of magnetic compounds only two oxides, whose O vacancies were 0.3 and 0.9 eV too high."}, "notes": ["It is in a supercell of 96 atoms that repeats every 11.3 Å.", "In the compound the chemical potential of O is at most its element's, and wherever it is lower, the vacancy costs less by as much.", "Only the neutral defect was calculated, though in a crystal with a gap a charged one may cost less.", "An element's sites are numbered in the order in which the structure lists them.", "The remaining notes are on the crystal's structure and ground state.", "In a wide-gap oxide of Ti, V, Nb, Ta, Mo or W, the gap in r²SCAN is typically 0 to 15% below the measured edge of absorption, by our tests."], "values": {"formation_energy_with_its_atom_put_in_its_element_eV": 3.81, "the_same_with_no_atom_moved_eV": 4.89, "element_as": "O₂ molecules", "change_of_net_moment_muB": 0.0}, "structure": {"cell": {"a": 6.801, "b": 9.08, "c": 7.228, "beta": 113.48}, "sites": [["Sr", "4e", 0.2529, 0.0792, 0.2453], ["Ti", "4e", 0.2491, 0.7476, 0.988], ["Ge", "4e", 0.2489, 0.0635, 0.7482], ["O", "4e", 0.0546, 0.1842, 0.5843], ["O", "4e", 0.1499, 0.5457, 0.393], ["O", "4e", 0.2516, 0.6911, 0.7504], ["O", "4e", 0.3461, 0.5439, 0.1008], ["O", "4e", 0.4438, 0.1819, 0.9162]], "relaxed_in": "r²SCAN", "starting_structure": "a calculated one from the Materials Project"}, "ground_state": {"method": "r²SCAN", "program": "dft", "energy_above_hull_meV_per_atom": 0, "magnetic_order": "none"}, "notes_on_the_results": {"notes": ["Of the sites that DFT relaxed, the cheapest is O1.", "Relaxing moves the nearest atoms: 1 Ge by 0.28 Å inwards; 1 Ti by 0.30 Å outwards.", "The crystal's gap in r²SCAN is 3.37 eV, and the vacancy leaves 2.0 electrons in it, about 1.1 eV above the valence band.", "A learned potential (PET-OMat) gave DFT its first guesses, and found no other low minimum by pushing the atoms around this vacancy. From the undistorted crystal, DFT reached the same energy. Also relaxed: O5, 0.01 eV higher (its largest move is Ti's 0.29 Å and its highest filled level lies about 1.1 eV above the valence band); O2, 0.26 eV higher (its largest move is Ge's 0.29 Å and its highest filled level lies about 0.9 eV above the valence band); O4, 0.28 eV higher (its largest move is Ge's 0.27 Å and its highest filled level lies about 1.0 eV above the valence band); O3, 1.37 eV higher."]}, "run_times": {"this_property": ["The learned potential PET-OMat, relaxations of a supercell with a vacancy (95 atoms, 5 defect positions): 2.2 min on 16 vCPUs (AMD EPYC).", "r²SCAN relaxation in a fixed cell, 10 runs (8 k-points): from 53 s (95 atoms, 8 steps) to 2.0 min (95 atoms, spin-polarised, 7 steps) on 16 vCPUs (AMD EPYC), summing to 13 min.", "r²SCAN single point, 22 runs: from 25 s (32 atoms, 54 k-points) to 80 s (95 atoms, 8 k-points, spin-polarised) on 16 vCPUs, summing to 20 min.", "r²SCAN single point (32 atoms, 24 k-points): 21 s on 4 vCPUs (AMD EPYC).", "Together these used 9.4 vCPU-hours.", "Its runs, timed or not, include those on the perfect crystal, but not any shared ones behind its element's energy."]}}